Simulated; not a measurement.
{"step": "Zn(C2H5)* + CuI* → Zn(C2H5)I* + Cu*", "face": "Cu(111)", "about": "Part of a network of reactions for the thermal atomic layer deposition of Cu on itself. The slab was cut from the crystal at rev-vdW-DF2's lattice (a = 3.608 Å), and is 6.2 Å thick, with its lowest 50% of atoms held. In rev-vdW-DF2's tests of this slab with Cl, CO and an adatom, a finer k-mesh than the energies' moved an energy of adsorption by up to 0.02 eV (1.4%), a wider cell (where the site was the same) by 0.03 eV (2.2%), and more held layers by 0.04 eV (3.0%), where the percentages are of those energies' mean size.", "method": "Plane-wave PAW DFT in our DFT code. rev-vdW-DF2 made the structures and vibrations, from starts that learned potentials proposed, and r²SCAN+rVV10, optB88-vdW and RPBE are single points on those structures. optB88-vdW is close kin to rev-vdW-DF2, so their agreement shows little, and RPBE has no dispersion, so it binds large fragments too weakly. A star marks what is adsorbed. Each fragment is alone in its cell on a clean face, where a film that grows is crowded and rough. Energies are electronic, with no zero-point energy unless they say so. The slab is Cu64, with its lowest 32 atoms held, in a cell of 0.90 nm² by 25 Å, with a dipole correction. Its k-mesh is 2×2 shifted for structures and 4×4 shifted for energies, which are extrapolated from a Gaussian smearing of 0.2 eV. Each energy had a search for lower electronic states. rev-vdW-DF2's also tested for a magnet, and the other methods have spin only where it found one. Reactants and products are each at their lowest found, and apart, from runs that aren't among those timed here. For a metal complex that any cycle doses, a whole silane, H2, O2, O3 and N2O, that is only among the forms in which it lands from the gas.", "search": "The learned potential PET-MAD began 36 scans and 80 guesses with the bonds half made, and refined the lowest.", "known_errors": ["Against 9 binding energies of H, O and small molecules on Ru, Rh and Ir, derived from measurements, the mean absolute error was 0.33 eV (29% of the mean size) in rev-vdW-DF2, 0.49 (43%) in r²SCAN+rVV10, 0.33 (29%) in optB88-vdW and 0.29 (25%) in RPBE. In rev-vdW-DF2, all of them were too strong. RPBE's error is mostly that of NH₃ and two alkanes, which it binds too weakly or not at all. In rev-vdW-DF2, 7 differences between them of over 0.2 eV (0.61 on average) were 25% off, and 100% had the right sign. So rev-vdW-DF2 missed our pass mark (0.2 eV and 25%, with differences under 50% off and 85% right in sign). Trends between faces are barely tested. No measured case had a halogen, a precursor or a large ligand, or was on Mo or a compound.", "In all 26 whole reactions that were checked against tabulated enthalpies (of metal halides, carbonyls and RuO₄), all four methods put the way from the gaseous precursor to the film too far uphill, by a mean 1.6 to 1.9 eV a molecule (47% to 57% of the mean size). Their spread doesn't show this error, and how it's shared among the steps is unknown.", "A random 162 steps were searched again on PET-MAD alone, about three times as hard and from another seed. In rev-vdW-DF2 its top was over 0.1 eV lower (about 14% of a typical barrier) in 24, and that much higher in 11. Only 10 of the lower ones were converged saddles that lead to the products, and those were at most 0.5 eV lower.", "As a test of the program alone, VASP made r²SCAN+rVV10 single points on the same structures for 1099 steps of smaller fragments without spin. Its barriers differed from our DFT code's by a mean 0.004 eV (0.6% of their mean size), and by at most 0.03."], "outcome": "Its barrier is unknown, which doesn't show that the step is slow. The search with the potential found no path from these reactants to these products.", "notes": ["Zn(C2H5)I* has no energy, as it relaxed to Zn(C2H5)* + I*."], "run_times": ["a search for a fragment's poses with the learned potential PET-MAD (72 atoms): 576 s on 16 vCPUs (Intel Xeon).", "a search for a step's saddles with the learned potential PET-MAD (74 atoms): 1,204 s on 16 vCPUs (AMD EPYC)."]}